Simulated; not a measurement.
{"formula": "C16H11FO4", "space_group": "P-1", "property": "relaxed structure and formation energy", "method": {"name": "r²SCAN+rVV10", "program": "dft", "known_error": "On molecular and organic crystals with hydrogen in our tests, none with a Hubbard U, it put 14 formation energies 0.1 eV per atom below their measured enthalpies, and made volumes 5% too small, on average. Its competing phases and elements may have used any of our builds. Put on one zero, their energies agreed within 0.13 meV per atom in nine of ten, but about one magnetic run in fifty ended in another state."}, "notes": ["The hull is built from a list of measured and predicted phases of these elements, in the same method. Most of those were relaxed by a learned potential and then loosely by DFT, which in a few left the potential's cell as it was.", "The formation energy leaves out zero-point energy, which matters with so much hydrogen.", "The cohesive energy is relative to free atoms, and not to free molecules.", "An organic compound can lie far above the hull and still keep, since its bonds change only over high barriers.", "The groups are judged by their atoms' distances, and leave out bonds to metals.", "A label such as C1 counts that element's sites, in the structure's order.", "The formation energy is relative to graphite, H₂ molecules, O₂ molecules and F₂ molecules.", "Our list of phases has no other structure of this formula, so none was compared.", "In a crystal of molecules, the gap in r²SCAN+rVV10 was typically 35 to 45% narrower than by G₀W₀ in our tests."], "structure": {"cell": {"a": 5.65, "b": 7.992, "c": 13.597, "alpha": 98.53, "beta": 91.01, "gamma": 90.01}, "sites": [["C", "2i", 0.0228, 0.2989, 0.4012], ["C", "2i", 0.029, 0.5183, 0.7546], ["C", "2i", 0.0457, 0.4112, 0.8345], ["C", "2i", 0.103, 0.7192, 0.1575], ["C", "2i", 0.1751, 0.3864, 0.2551], ["C", "2i", 0.1836, 0.6107, 0.6067], ["C", "2i", 0.2019, 0.2932, 0.333], ["C", "2i", 0.2095, 0.5209, 0.6861], ["C", "2i", 0.2347, 0.4523, 0.91], ["C", "2i", 0.2829, 0.7935, 0.2273], ["C", "2i", 0.2936, 0.7807, 0.3303], ["C", "2i", 0.3029, 0.9665, 0.8949], ["C", "2i", 0.3365, 0.06, 0.6456], ["C", "2i", 0.3524, 0.0409, 0.7443], ["C", "2i", 0.4603, 0.8919, 0.1947], ["C", "2i", 0.4762, 0.8524, 0.391], ["H", "2i", 0.0864, 0.7764, 0.0901], ["H", "2i", 0.1539, 0.7145, 0.3619], ["H", "2i", 0.189, 0.0104, 0.5985], ["H", "2i", 0.1817, 1.0291, 0.9503], ["H", "2i", 0.3164, 0.3873, 0.2023], ["H", "2i", 0.3191, 0.6095, 0.5511], ["H", "2i", 0.3577, 0.2169, 0.3409], ["H", "2i", 0.3685, 0.4476, 0.6929], ["H", "2i", 0.3826, 0.3967, 0.027], ["H", "2i", 0.3479, 0.8389, 0.9079], ["H", "2i", 0.4785, 0.8396, 0.4692], ["O", "2i", 0.1995, 0.9599, 0.7976], ["O", "2i", 0.2377, 0.3633, 0.9844], ["O", "2i", 0.3846, 0.563, 0.9035], ["O", "2i", 0.4844, 0.9327, 0.102], ["F", "2i", 0.0497, 0.2111, 0.4785]], "relaxed_in": "r²SCAN+rVV10", "before_relaxation": {"source": "a measured one from the Crystallography Open Database", "space_group": "P-1", "cell": {"a": 5.689, "b": 8.304, "c": 13.959, "alpha": 97.29, "beta": 92.52, "gamma": 90.1}, "sites": [["C", "2i", 0.0177, 0.3029, 0.3977], ["C", "2i", 0.0306, 0.5152, 0.7532], ["C", "2i", 0.0484, 0.41, 0.8323], ["C", "2i", 0.0924, 0.7182, 0.1609], ["C", "2i", 0.1648, 0.3866, 0.2556], ["C", "2i", 0.1785, 0.6047, 0.6092], ["C", "2i", 0.191, 0.2939, 0.3312], ["C", "2i", 0.2041, 0.5143, 0.6858], ["C", "2i", 0.2373, 0.453, 0.908], ["C", "2i", 0.2745, 0.792, 0.2296], ["C", "2i", 0.2897, 0.7786, 0.3303], ["C", "2i", 0.3338, 0.9629, 0.8873], ["C", "2i", 0.3503, 0.0615, 0.6459], ["C", "2i", 0.3692, 0.0433, 0.7413], ["C", "2i", 0.4465, 0.8881, 0.1994], ["C", "2i", 0.4703, 0.8499, 0.3898], ["H", "2i", 0.07, 0.7676, 0.1034], ["H", "2i", 0.172, 0.7189, 0.3571], ["H", "2i", 0.2218, 0.0165, 0.6053], ["H", "2i", 0.2228, 0.9979, 0.9384], ["H", "2i", 0.2822, 0.3829, 0.2091], ["H", "2i", 0.2953, 0.6024, 0.5625], ["H", "2i", 0.3242, 0.2264, 0.337], ["H", "2i", 0.3415, 0.451, 0.6924], ["H", "2i", 0.358, 0.395, 0.0206], ["H", "2i", 0.3899, 0.8526, 0.896], ["H", "2i", 0.4735, 0.8388, 0.4568], ["O", "2i", 0.2188, 0.9619, 0.7932], ["O", "2i", 0.2367, 0.3684, 0.9823], ["O", "2i", 0.3854, 0.5585, 0.9015], ["O", "2i", 0.4705, 0.9257, 0.1065], ["F", "2i", 0.0432, 0.2131, 0.4729]]}}, "values": {"formation_energy_eV_per_atom": -0.265, "energy_above_hull_meV_per_atom": 268, "cohesive_energy_eV_per_atom": 5.31, "band_gap_eV": 2.05, "gap_is_direct": true, "least_direct_gap_eV": 2.05, "density_g_per_cm3": 1.57, "volume_Å3_per_atom": 9.49, "magnetic_order": "none", "covalent_groups_of_non_metals_per_formula_unit": {"C16H11FO4": 1}, "dimensions_of_bonding": 0, "is_polar": false, "nearest_neighbours_Å": {"H–O": 1.01, "C–H": 1.08, "C–O": 1.24, "C–F": 1.35, "C–C": 1.36}, "neighbours": {"C1": "1 F at 1.35 Å and 2 C at 1.38 Å", "C2, C3 and C10": "3 C at 1.36 to 1.48 Å", "C4, C5, C6, C7, C8, C11, C13 and C16": "1 H at 1.08 to 1.09 Å and 2 C at 1.36 to 1.44 Å (C–C–C 116 to 129°)", "C9": "2 O at 1.24 and 1.32 Å (122° apart) and 1 C at 1.47 Å", "C12": "2 H at 1.09 Å (112° apart) and 2 O at 1.43 and 1.44 Å (O–C–O 107°)", "C14 and C15": "1 O at 1.36 Å and 2 C at 1.37 to 1.39 Å", "H1, H2, H3, H4, H5, H6, H7, H8, H10 and H11": "1 C at 1.08 to 1.09 Å", "H9": "1 O at 1.01 Å, facing 1 O at 1.61 Å (O–H···O 176°)", "O1 and O4": "2 C at 1.36 to 1.44 Å (106 to 107° apart)", "O2": "1 H at 1.01 Å and 1 C at 1.32 Å", "O3": "1 C at 1.24 Å", "F": "1 C at 1.35 Å"}, "lowest_mixture_of_other_formulas": [{"formula": "C", "share_of_atoms": 0.484}, {"formula": "H2O", "space_group": "R-3", "share_of_atoms": 0.281, "formation_energy_eV_per_atom": -1.067, "structure_is_from": "the Materials Project"}, {"formula": "(H3O)F", "space_group": "Pnma", "share_of_atoms": 0.156, "formation_energy_eV_per_atom": -1.363, "structure_is_from": "the Materials Project"}, {"formula": "CH4", "space_group": "I-43m", "share_of_atoms": 0.078, "formation_energy_eV_per_atom": -0.258, "structure_is_from": "the Materials Project"}], "energy_above_that_mixture_meV_per_atom": 268}, "measured": ["Measured at 173 K: a = 5.689 Å, b = 8.304 Å, c = 13.959 Å, α = 97.29°, β = 92.52° and γ = 90.10° (Hussain et al., Acta Crystallographica E, 2006; COD 2210713). The relaxed volume is 7.1% smaller. In the measured cell, the relaxed fractional coordinates put every atom but H within 0.21 Å of its measured place, and every H within 0.38 Å. A measured place of H is often rough, above all where it was found with X-rays, which hardly see H and put it too near the atom that it is bonded to."], "notes_on_the_results": {"notes": ["DFT reaches this structure both by itself and after a learned potential has taken the relaxation's first steps. No distortion of lower symmetry was looked for, except any that an order of spins or orbitals brings, so the crystal may be unstable against one.", "Its volume ends 7% smaller than in the measured structure from which it began. The calculation leaves out thermal and zero-point expansion.", "The strongest bonds, judged by their lengths, form separate C₁₆H₁₁O₄F groups, and the shortest contact between those is H–O at 1.61 Å. Between atoms other than H it is O–O at 2.62 Å.", "No moments survive from a start with parallel spins.", "The band gap is direct, at the zone-boundary point k = (0.5, −0.5, 0). The conduction bands are as low at the zone-boundary point k = (0.5, 0.5, −0.5), to within 0.01 eV. Here k is in the reciprocal axes of the conventional cell."]}, "run_times": {"relaxation_and_ground_state": ["The learned potential PET-MAD, first guess at the structure, which DFT may not use (64 atoms): 32 s on 4 vCPUs (Intel Xeon).", "r²SCAN+rVV10 single point, 2 runs (64 atoms, spin-polarised): 11 s (18 k-points) and 14 s (16 k-points) on 16 vCPUs (AMD EPYC).", "r²SCAN+rVV10 relaxation, 4 runs (64 atoms): from 8 s (16 k-points, 2 steps) to 35 s (18 k-points, 15 steps) on 16 vCPUs (AMD EPYC), summing to 86 s.", "r²SCAN+rVV10 single point with band energies, 2 runs (64 atoms, 16 k-points): 51 s (bands at 46 k-points) and 95 s (bands at 72 k-points) on 16 vCPUs (Intel Xeon).", "Together these used 71 vCPU-minutes."]}}